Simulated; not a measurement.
{"formula": "CoFeGe2O6", "space_group": "C2/c", "property": "phonon spectrum", "method": {"name": "harmonic phonons by finite displacements in r²SCAN+U", "program": "The DFT code for the forces and phonopy 4.13 for the interpolation, with our own scripts for the force constants and sums", "known_error": "In our tests of r²SCAN on magnetic insulators, mostly with a U, the highest optical frequency at Γ, without any longitudinal shift, was typically 1% from the measured one and at worst 35% (17 crystals), and the entropy, which lacks the spins' part, up to 22% too low (4)."}, "notes": ["The force constants are from frozen waves at 6 distinct wavevectors, on a superlattice that is at least 10 Å across.", "The LO–TO splitting is from Born charges and ε∞ found by perturbation theory with PBEsol+U, on the crystal as relaxed in PBEsol+U, with a U of 3.32 eV on Co and 3.5 eV on Fe, so the longitudinal modes and the highest frequency are less sure than the rest.", "The optical frequencies at Γ are without the shift of the longitudinal modes.", "The sums over the modes are given whether or not the crystal survives to each temperature, and leave out anharmonicity, thermal expansion and the spins' part.", "An instability between the calculated wavevectors could be missed, as could a weak one to a uniform strain.", "The Debye temperature is that of a Debye spectrum with the same mean frequency, and can lie far from the usual one, which rests on the sound waves.", "The dispersion's lines are in the reciprocal axes of the conventional cell, and run from Γ up to the wave that doubles the primitive cell. A point with * is interpolated, which is least sure for the lowest branches, and can make a real mode imaginary. At ζ = 0 the longitudinal modes have their shift for that direction.", "Wavevectors q are in the reciprocal axes of the conventional cell.", "The remaining notes are on the crystal's structure and ground state.", "In our tests on oxides, the gap in r²SCAN with a U missed measured ones by 0.5 eV on average, and was about as often too wide as too narrow.", "r²SCAN+U can choose the wrong magnetic order, or give one to a crystal that really has none."], "structure": {"cell": {"a": 9.689, "b": 9.121, "c": 5.178, "beta": 100.49}, "sites": [["Co", "4e", 0, 0.2286, 0.25], ["Fe", "4e", 0, 0.5904, 0.25], ["Ge", "8f", 0.1976, 0.0937, 0.7855], ["O", "8f", 0.1156, 0.2413, 0.6168], ["O", "8f", 0.1194, 0.4071, 0.1411], ["O", "8f", 0.1393, 0.0671, 0.0937]], "relaxed_in": "r²SCAN+U (U = 2.3 eV on Co and 2.5 eV on Fe)", "starting_structure": "a calculated one from the Alexandria database"}, "values": {"has_imaginary_modes": false, "highest_frequency_cm-1": 866, "optical_frequencies_at_gamma_cm-1": [102, 113, 138, 142, 144, 146, 155, 156, 169, 169, 191, 200, 204, 221, 226, 229, 237, 248, 254, 254, 269, 273, 279, 280, 292, 298, 318, 320, 326, 329, 369, 374, 376, 382, 398, 408, 411, 427, 448, 449, 450, 523, 552, 565, 581, 694, 695, 698, 716, 732, 765, 770, 776, 798, 802, 812, 819], "highest_longitudinal_frequency_at_gamma_cm-1": 849, "frequencies_at_zone_boundary_cm-1": {"q = (1/2, 1/2, 0)": [72, 75, 79, 86, 122, 134, 140, 147, 150, 159, 163, 169, 177, 180, 189, 198, 209, 225, 228, 235, 241, 247, 261, 267, 276, 278, 294, 296, 305, 321, 322, 329, 339, 358, 373, 377, 393, 397, 410, 421, 435, 444, 455, 456, 533, 555, 562, 591, 694, 696, 708, 717, 758, 766, 771, 784, 794, 802, 814, 857], "q = (1, 0, 0)": [81, 97, 98, 103, 103, 113, 125, 145, 154, 156, 160, 174, 175, 190, 196, 198, 213, 215, 219, 225, 228, 250, 251, 264, 275, 286, 293, 295, 318, 330, 331, 336, 339, 348, 363, 384, 393, 395, 408, 414, 423, 430, 464, 471, 521, 555, 559, 596, 693, 695, 712, 737, 740, 745, 783, 793, 793, 795, 802, 866], "q = (0, 0, 1/2)": [93, 93, 115, 115, 120, 120, 138, 138, 156, 156, 171, 171, 178, 178, 205, 205, 218, 218, 231, 231, 238, 238, 249, 249, 270, 270, 286, 286, 316, 316, 321, 321, 357, 357, 364, 364, 403, 403, 419, 419, 443, 443, 473, 473, 554, 554, 574, 574, 697, 697, 722, 722, 759, 759, 777, 777, 803, 803, 820, 820], "q = (1/2, 1/2, 1/2)": [105, 108, 114, 123, 125, 134, 140, 143, 154, 154, 162, 163, 175, 177, 200, 209, 211, 213, 227, 236, 238, 246, 249, 255, 259, 282, 290, 300, 306, 310, 321, 339, 349, 349, 354, 375, 393, 394, 400, 435, 440, 446, 450, 485, 548, 554, 574, 583, 698, 705, 712, 726, 756, 757, 774, 776, 802, 808, 814, 826], "q = (1, 0, 1/2)": [113, 113, 116, 116, 132, 132, 144, 144, 151, 151, 168, 168, 175, 175, 186, 186, 211, 211, 223, 223, 258, 258, 265, 265, 267, 267, 294, 294, 318, 318, 321, 321, 340, 340, 362, 362, 393, 393, 419, 419, 429, 429, 475, 475, 548, 548, 582, 582, 702, 702, 719, 719, 748, 748, 782, 782, 805, 805, 819, 819]}, "dispersion_cm-1": {"(ζ, 0, 0)": {"ζ = 0": [0, 0, 0, 102, 113, 138, 142, 144, 146, 155, 156, 169, 169, 200, 204, 204, 225, 229, 237, 248, 249, 254, 254, 269, 273, 279, 280, 298, 318, 318, 320, 327, 329, 372, 374, 376, 382, 398, 408, 411, 431, 448, 449, 450, 544, 552, 565, 581, 694, 695, 698, 716, 765, 770, 776, 785, 798, 812, 819, 836], "ζ = 1/2*": [53, 58, 98, 108, 117, 123, 131, 144, 147, 154, 155, 157, 185, 197, 197, 208, 211, 218, 222, 236, 246, 250, 258, 262, 269, 285, 295, 302, 309, 320, 330, 331, 334, 361, 365, 390, 391, 391, 404, 415, 425, 437, 457, 460, 537, 554, 559, 590, 694, 696, 707, 718, 757, 759, 781, 789, 797, 799, 811, 855], "ζ = 1": [81, 97, 98, 103, 103, 113, 125, 145, 154, 156, 160, 174, 175, 190, 196, 198, 213, 215, 219, 225, 228, 250, 251, 264, 275, 286, 293, 295, 318, 330, 331, 336, 339, 348, 363, 384, 393, 395, 408, 414, 423, 430, 464, 471, 521, 555, 559, 596, 693, 695, 712, 737, 740, 745, 783, 793, 793, 795, 802, 866]}, "(0, ζ, 0)": {"ζ = 0": [0, 0, 0, 102, 113, 138, 142, 144, 146, 155, 156, 169, 171, 191, 200, 209, 221, 226, 229, 237, 248, 254, 254, 272, 273, 279, 281, 292, 298, 318, 320, 326, 329, 369, 374, 382, 398, 401, 411, 427, 440, 449, 450, 475, 523, 552, 565, 592, 694, 695, 698, 732, 739, 765, 770, 782, 798, 802, 812, 849], "ζ = 1/2*": [47, 65, 101, 106, 107, 121, 133, 135, 145, 159, 167, 174, 178, 187, 194, 205, 209, 219, 221, 231, 243, 252, 263, 268, 276, 281, 281, 300, 311, 316, 321, 325, 341, 362, 367, 375, 394, 400, 410, 429, 433, 436, 457, 473, 522, 557, 562, 594, 694, 696, 704, 733, 739, 758, 776, 785, 792, 804, 808, 860], "ζ = 1": [81, 97, 98, 103, 103, 113, 125, 145, 154, 156, 160, 174, 175, 190, 196, 198, 213, 215, 219, 225, 228, 250, 251, 264, 275, 286, 293, 295, 318, 330, 331, 336, 339, 348, 363, 384, 393, 395, 408, 414, 423, 430, 464, 471, 521, 555, 559, 596, 693, 695, 712, 737, 740, 745, 783, 793, 793, 795, 802, 866]}, "(0, 0, ζ)": {"ζ = 0": [0, 0, 0, 102, 113, 138, 142, 144, 146, 155, 156, 169, 169, 193, 200, 204, 222, 227, 229, 237, 248, 254, 254, 269, 273, 279, 280, 292, 298, 318, 320, 326, 329, 374, 376, 382, 398, 407, 408, 411, 448, 449, 450, 464, 546, 552, 565, 581, 694, 698, 716, 720, 756, 765, 770, 776, 798, 812, 819, 827], "ζ = 1/4*": [54, 57, 108, 109, 125, 131, 131, 143, 145, 154, 161, 162, 175, 188, 191, 205, 206, 222, 234, 243, 244, 248, 258, 258, 264, 276, 287, 288, 314, 320, 323, 327, 340, 354, 368, 382, 389, 401, 415, 429, 440, 444, 458, 477, 543, 562, 564, 580, 696, 698, 718, 721, 756, 764, 772, 779, 799, 810, 816, 826], "ζ = 1/2": [93, 93, 115, 115, 120, 120, 138, 138, 156, 156, 171, 171, 178, 178, 205, 205, 218, 218, 231, 231, 238, 238, 249, 249, 270, 270, 286, 286, 316, 316, 321, 321, 357, 357, 364, 364, 403, 403, 419, 419, 443, 443, 473, 473, 554, 554, 574, 574, 697, 697, 722, 722, 759, 759, 777, 777, 803, 803, 820, 820]}}, "density_of_states": {"bin_width_cm-1": 50, "percent_of_modes": [0, 3, 11, 12, 10, 10, 9, 7, 7, 3, 2, 5, 0, 2, 5, 7, 5, 0]}, "mean_frequency_cm-1": 381, "mean_frequency_by_element_cm-1": {"Co": 198, "Fe": 211, "Ge": 294, "O": 469}, "debye_temperature_of_the_mean_frequency_K": 731, "widest_gap_cm-1": 97, "branch_groups": [{"branches": 44, "range_cm-1": [0, 487], "kinetic_energy_percent": {"O": 50, "Ge": 23, "Co": 14, "Fe": 14}}, {"branches": 4, "range_cm-1": [521, 596], "kinetic_energy_percent": {"O": 82, "Ge": 17}}, {"branches": 12, "range_cm-1": [693, 866], "kinetic_energy_percent": {"O": 88, "Ge": 12}}], "zero_point_energy_meV_per_atom": 70.9, "vibrational_free_energy_meV_per_atom": {"50 K": 71, "100 K": 70, "200 K": 61, "298 K": 46, "600 K": -36, "1000 K": -200}, "vibrational_entropy_J_per_K_mol_atoms": {"50 K": 0.9, "100 K": 4.1, "200 K": 11.7, "298 K": 18.4, "600 K": 33.1, "1000 K": 45.1}, "isochoric_heat_capacity_J_per_K_mol_atoms": {"50 K": 2.3, "100 K": 7.5, "200 K": 14.7, "298 K": 18.5, "600 K": 22.8, "1000 K": 24.1}, "isochoric_specific_heat_at_298_K_J_per_g_K": 0.521, "mean_on_site_force_constant_N_per_m": {"Co": 164, "Fe": 170, "Ge": 555, "O": 253}, "rms_displacement_along_one_axis_at_298_K_Å": {"Co": 0.077, "Fe": 0.074, "Ge": 0.065, "O": 0.081}, "rms_displacement_along_one_axis_at_0_K_Å": {"Co": 0.042, "Fe": 0.041, "Ge": 0.035, "O": 0.055}, "rms_displacement_by_axis_at_298_K_Å": {"Co": {"a": 0.086, "b": 0.073, "c": 0.072}, "Fe": {"a": 0.078, "b": 0.072, "c": 0.072}, "Ge": {"a": 0.065, "b": 0.069, "c": 0.064}, "O": {"a": 0.083, "b": 0.083, "c": 0.079}}}, "ground_state": {"method": "r²SCAN+U", "program": "dft", "energy_above_hull_meV_per_atom": 14, "magnetic_order": "antiferromagnetic"}, "notes_on_the_results": {"notes": ["The zone's boundary is listed only where a wave doubles the cell. The softest mode there has 42% of its kinetic energy on Ge, 21% on O, 20% on Fe and 17% on Co.", "The forces are those of its calculated antiferromagnetic order at 0 K."]}, "run_times": {"this_property": ["r²SCAN+U single point, 139 runs (spin-polarised): from 40 s (40 atoms, 64 k-points) to 9.4 min (80 atoms, 32 k-points) on 16 vCPUs, summing to 9.8 h.", "PBEsol+U single point, 4 runs (40 atoms, spin-polarised): from 15 s (24 k-points) to 55 s (84 k-points) on 16 vCPUs (Intel Xeon), summing to 2.2 min.", "PBEsol+U search for the lowest filling of the orbitals (40 atoms, 6 k-points, spin-polarised, light settings): 9.4 min on 4 vCPUs (Intel Xeon).", "PBEsol+U relaxation (40 atoms, 54 k-points, spin-polarised, 6 steps): 90 s on 16 vCPUs (Intel Xeon).", "PBEsol+U single point with band energies, 2 runs (40 atoms, 84 k-points, spin-polarised): 32 s (bands at 21 k-points) and 96 s (bands at 124 k-points) on 16 vCPUs (Intel Xeon).", "PBEsol+U DFPT permittivity and Born charges with their ground state (40 atoms, 54 k-points, 96-point k-mesh for the field's response in a reduced basis, spin-polarised): 18 min on 32 vCPUs (Intel Xeon).", "phonopy, phonon spectrum and thermal properties from given force constants (20 atoms): 6 s on 4 vCPUs (AMD EPYC).", "phonopy, phonon density of states from given force constants (20 atoms): 3 s on 4 vCPUs (AMD EPYC).", "phonopy, phonon dispersion from given force constants (20 atoms): 4 s on 4 vCPUs (Intel Xeon).", "Together these used 169 vCPU-hours."]}}